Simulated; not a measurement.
{"formula": "In8As7P", "space_group": "F-43m", "property": "core-level binding energy in X-ray photoemission", "of": {"line": "In 3d5/2"}, "method": {"name": "HSE06 without the valence electrons' spin–orbit coupling, with a core electron taken out of one atom in a supercell of 64 atoms, and the valence electrons relaxed (ΔSCF)", "program": "dft", "known_error": "In our tests without moments, this calculation in HSE06 put 15 measured lines of elements past Ti too low by 0.4 to 2.8 eV, so only differences between one element's crystals should be set against measurements."}, "notes": ["The hole leaves the supercell charged. The DFT code adds 0.13 eV for its periodic images, with the electrons' permittivity of 12.8 that it gives in r²SCAN.", "Counted from the valence band's top, an energy tells as much of that top as of the atom's charge, and a spectrum that is counted from the Fermi level would lie higher.", "The sites of In are numbered as the structure lists them, and a value without a site is the mean over its atoms.", "The energies are the calculation's own, with no measured line to set their scale. In the supercell, the DFT code's search for a lower state of the electrons was off. Satellites, vibrations and surfaces are left out."], "caution": "The crystal's structure or ground state is in some doubt; see the notes after the results.", "structure": {"cell": {"a": 12.114}, "sites": [["In", "16e", 0.1251, 0.1251, 0.1251], ["In", "16e", 0.6228, 0.6228, 0.6228], ["As", "4a", 0, 0, 0], ["As", "24g", 0.5004, 0.25, 0.25], ["P", "4b", 0.5, 0.5, 0.5]], "relaxed_in": "r²SCAN+rVV10", "starting_structure": "an ordered model of a disordered alloy, made by putting other elements into a structure from the Materials Project or the Crystallography Open Database and relaxing it with the learned potential PET-OMat"}, "values": {"binding_energy_from_the_valence_band_top_eV": 441.25, "binding_energy_from_the_valence_band_top_by_site_eV": {"In1": 441.21, "In2": 441.3}, "counted_from": "the valence band's top"}, "ground_state": {"method": "r²SCAN+rVV10", "program": "dft", "energy_above_hull_meV_per_atom": 2, "magnetic_order": "none"}, "notes_on_the_results": {"notes": ["The same calculation in plain r²SCAN gives a mean of 443.81 eV. Part of that difference is the core's own, and alike in all of the element's crystals.", "The remaining notes are on the crystal's structure and ground state.", "In r²SCAN+rVV10, a gap as narrow as this crystal's is often half the real one, or less."]}, "run_times": {"this_property": ["HSE06 single point (16 atoms, 16 k-points): 26 s on 16 vCPUs (AMD EPYC).", "r²SCAN DFPT permittivity and Born charges with their ground state (16 atoms, 4×4×4 k-mesh, 7×7×7 k-mesh for the density and further k-points of its own for the field's response): 78 s on 16 vCPUs (AMD EPYC).", "pydefect, image-charge correction: 2 s on 4 vCPUs (Intel Xeon).", "HSE06 ΔSCF core-level binding energy from a ground state and a spin-polarised core-hole run, 2 runs (64 atoms, 4 k-points): 28 min each on 32 vCPUs (AMD EPYC).", "r²SCAN+rVV10 single point (16 atoms, 16 k-points): 11 s on 4 vCPUs (AMD EPYC).", "r²SCAN single point (16 atoms, 16 k-points): 9 s on 4 vCPUs (AMD EPYC).", "r²SCAN ΔSCF core-level binding energy from a ground state and a spin-polarised core-hole run, 2 runs (64 atoms, 4 k-points): 71 to 76 s each on 16 vCPUs (AMD EPYC).", "Together these used 31 vCPU-hours."]}}